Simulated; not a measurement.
{"formula": "Ca5Si2O8(CO3)", "space_group": "P2_1/c", "property": "point defect", "of": {"defect": "F on O's site", "site": ["O", "4e", 0.0337, 0.1523, 0.6162]}, "method": {"name": "r²SCAN supercell at one k-point, searched from several starting structures in PBEsol, corrected for its size, and set against HSE06's band edges", "program": "VASP 6.6.1, with our DFT code for the band edges and the permittivity, and pydefect 0.10.1 for the correction"}, "notes": ["The remaining notes are on the crystal's structure and ground state.", "The gap in r²SCAN is typically 20 to 30% too narrow, by our tests."], "caution": "Some of these results are doubtful; see the notes after them.", "structure": {"cell": {"a": 14.145, "b": 6.687, "c": 10.456, "beta": 101.35}, "sites": [["Ca", "4e", 0.0445, 0.0608, 0.2602], ["Ca", "4e", 0.111, 0.7418, 0.0323], ["Ca", "4e", 0.3262, 0.0082, 0.1333], ["Ca", "4e", 0.3308, 0.0086, 0.5458], ["Ca", "4e", 0.4264, 0.6599, 0.3595], ["Si", "4e", 0.1044, 0.2497, 0.0266], ["Si", "4e", 0.4434, 0.223, 0.3666], ["C", "4e", 0.2196, 0.6994, 0.3114], ["O", "4e", 0.0305, 0.1617, 0.8991], ["O", "4e", 0.0337, 0.1523, 0.6162], ["O", "4e", 0.1288, 0.7181, 0.2924], ["O", "4e", 0.1653, 0.0686, 0.1095], ["O", "4e", 0.17, 0.0766, 0.4769], ["O", "4e", 0.2638, 0.6974, 0.2141], ["O", "4e", 0.2703, 0.688, 0.4289], ["O", "4e", 0.3887, 0.1667, 0.7349], ["O", "4e", 0.4031, 0.505, 0.8607], ["O", "4e", 0.418, 0.1641, 0.9948], ["O", "4e", 0.4406, 0.7415, 0.1265]], "relaxed_in": "r²SCAN", "starting_structure": "a measured one from the Crystallography Open Database"}, "values": {"host_band_gap_eV": 6.39, "stable_charges": [1], "further_charges_may_be_stable": true, "transition_levels": [], "formation_energy_with_fermi_level_at_valence_band_top_eV": {"+1": -1.87}, "formation_energy_with_fermi_level_in_mid_gap_eV": 1.32, "growth_for_these_energies": {"favours_the_defect": "most", "chemical_potentials_from_elements_at_0_K_eV": {"F": -4.41, "O": -2.78}, "in_equilibrium_with": ["elemental C", "solid CaF₂ from the Materials Project", "solid Ca₄Si₂O₇F₂ from the Materials Project"]}}, "ground_state": {"method": "r²SCAN", "program": "our DFT code", "energy_above_hull_meV_per_atom": 0, "magnetic_order": "none"}, "notes_on_the_results": {"notes": ["Charges from +1 to −1 were calculated, in a supercell of 152 atoms whose images lie 12.4 Å apart. There, at one mean-value k-point, away from Γ, VASP relaxed 13 defect structures with PBEsol, and then, with r²SCAN, the best at each charge that the defect held. A relaxation stops, often at its first step in the second functional, once it is predicted to gain under 4 meV more in the first or 8 meV in the second, and that gain is counted. One that runs out of steps may have up to 50 meV left. The size correction (after Kumagai and Oba) uses a static permittivity of 8.6 to 11.8 by axis. Of three sites it is on the one that is lowest at a charge of +1, by 0.30 and 1.72 eV in PBEsol. Its other charges were started only there, and on another site its levels may differ. Of the eleven sites that O has, only three were calculated.", "Aligned by the mean electrostatic potential, HSE06's valence-band top lies 0.78 eV below r²SCAN's, and its conduction-band bottom 0.29 eV above r²SCAN's, whose gap is 5.32 eV with the supercell's settings. Unless it is said below, a deep level stays put while those edges move, so its depth changes by that edge's shift.", "At a charge of +1, it has 1 Si at 1.72 Å and 2 Ca at 2.51 Å, where O had 1 Si at 1.64 Å and 3 Ca at 2.34 to 2.43 Å (of which 1 Ca is now 2.60 Å away). At a charge of −1, it has 3 Ca at 2.20 to 2.38 Å and 1 O at 2.62 Å, where O had 1 Si at 1.64 Å, 3 Ca at 2.34 to 2.43 Å and 1 O at 2.80 Å (of which 1 Si is now 2.96 Å away), and lies 0.3 Å off the site, and one Si atom has moved 1.0 Å away from the defect's site.", "The following capture's numbers are only for information, and aren't settled, since the energy of one of its two charges isn't. At a charge of −1 the defect can capture a hole from the valence-band top, which frees 4.72 eV. The atoms then move, by 2.4 amu^½ Å in mass-weighted distance, and give 1.41 eV to phonons, so the emission peaks at 3.31 eV. Of that relaxation, 0.36 eV is the correction for the cell's size, mostly for the ions' polarisation beyond it. The motion and its forces are only those within the cell. By the forces that set off that motion, the phonons' mean energy is 72 meV, and so the Huang–Rhys factor is 20. That makes the band 0.75 eV wide at half its height in the cold, and 0.80 eV at 300 K. The two states' parabolas cross 1.9 eV up, which is the classical barrier to capture without light. Any error in HSE06's gap passes into these energies. This capture is at the level (0/−1), 4.72 eV above the valence-band top and 1.67 eV below the conduction-band bottom. That isn't among the levels above, since the state at a charge of 0 misses being stable by 0.23 eV where it comes nearest. In that state, with one unpaired electron and 75% of the atoms' spin on one Si and two O, it has 3 Ca at 2.25 to 2.40 Å, 1 O at 2.65 Å and 1 Si at 2.69 Å, where O had 1 Si at 1.64 Å, 3 Ca at 2.34 to 2.43 Å and 1 O at 2.80 Å, and one Si atom has moved 0.8 Å away from the defect's site.", "At a charge of −1, but for the move of the conduction-band bottom to HSE06's, electrons are bound hardly more deeply than in the perfect crystal, if at all, and may lie on the host. So that charge isn't counted. Whether a charge more negative than +1 is stable isn't known, since that turns on an energy that this method can't give.", "These numbers aren't settled, and are only for information. With the Fermi level at the valence-band top, the formation energy came out at 3.30 eV at a charge of 0 and 8.03 eV at −1. Counted from the valence-band top, the runs put the level (+1/−1) at 4.95 eV.", "F₂ and O₂ are taken as no richer than at 1000 K and 1 bar, and all else is at 0 K. With the Fermi level less than 1.87 eV above the valence-band top its energy is below zero, so it would form until it had pushed the Fermi level back.", "Only the nearest neighbours are listed, so longer bonds may be left out. HSE06 often makes so wide a gap too narrow, by a few tenths of an eV or, in the widest, by over 2 eV, so levels may lie further from one edge or both than is given, and one just inside the true gap may be missed. The edges' error also passes into the formation energies of charged states, and of those with a shallow or localised carrier."], "on_the_method": {"known_error": "Twenty donors' levels were 0.15 eV from measured ones on average, but the seven deeper than 0.1 eV were 0.4 off and the worst 1.4; formation energies were 0.5 eV off for Schottky and Frenkel pairs, nearly all in halides, and a like calculation of neutral oxygen vacancies was 0.8 eV off."}}, "run_times": {"this_property": ["Our DFT code, r²SCAN single point (76 atoms, 12 k-points): 11 s on 16 vCPUs (AMD EPYC).", "Our DFT code, HSE06 single point with band energies (76 atoms, 9 k-points, bands at 1 k-point): 6.3 min on 32 vCPUs (AMD EPYC).", "Our DFT code, r²SCAN single point with band energies (76 atoms, 30 k-points, bands at 4 k-points): 28 s on 16 vCPUs (AMD EPYC).", "Our DFT code, r²SCAN DFPT Γ-point phonons, permittivity and Born charges with their ground state (76 atoms, 12 k-points, further k-points of its own for the field's response): 6.1 min on 16 vCPUs (AMD EPYC).", "pydefect, finite-size charge corrections, 13 runs: 2 to 4 s each on 4 vCPUs (AMD EPYC), summing to 34 s.", "Its runs, timed or not, include those on the perfect crystal, and any on an element, but not those behind its hull of competing phases."]}}